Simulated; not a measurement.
{"formula": "RbNaAs2O6", "space_group": "C2/c", "property": "band gap", "method": {"name": "HSE06, without phonons or spin–orbit coupling, but for the values that name the coupling", "program": "dft", "known_error": "In our tests on crystals other than halides to which it gave 4 to 6 eV, HSE06 missed 14 measured band gaps by 0.4 eV on average, nearly always too narrow, and 28 edges of absorption by as much, either way."}, "notes": ["Coordinates of k are in the reciprocal axes of the conventional cell."], "structure": {"cell": {"a": 11.158, "b": 11.969, "c": 4.887, "beta": 93.06}, "sites": [["Rb", "4e", 0, 0.1144, 0.25], ["Na", "4e", 0, 0.6729, 0.25], ["As", "8f", 0.2139, 0.4167, 0.2431], ["O", "8f", 0.1222, 0.3172, 0.1416], ["O", "8f", 0.1401, 0.0966, 0.7545], ["O", "8f", 0.1681, 0.4556, 0.5743]], "relaxed_in": "r²SCAN", "starting_structure": "a calculated one from the Alexandria database"}, "values": {"band_gap_eV": 4.98, "gap_type": "indirect", "valence_top_at": "zone-boundary point k = (0, 1, 0)", "conduction_bottom_at": "Γ", "least_direct_gap_eV": 5.01, "least_direct_gap_at": "Γ", "band_gap_with_spin_orbit_eV": 4.98}, "ground_state": {"method": "r²SCAN", "program": "dft", "energy_above_hull_meV_per_atom": 44, "band_gap_eV": 3.77, "magnetic_order": "none"}, "notes_on_the_results": {"notes": ["Spin–orbit coupling doesn't change the gap in r²SCAN on this structure, and so is taken not to change HSE06's."]}, "run_times": {"this_property": ["HSE06 single point (20 atoms, 16 k-points): 23 s on 16 vCPUs (Intel Xeon).", "r²SCAN+SOC single point with band energies (20 atoms, 30 k-points, with a search for the band edges over many further k-points): 33 s on 16 vCPUs (Intel Xeon).", "Together these used 15 vCPU-minutes.", "Of these, the runs added for a study of the band edges with spin–orbit coupling (methods run: r²SCAN+SOC) used 8.8 vCPU-minutes.", "A calculation may also rest on runs that weren't added for it."]}}